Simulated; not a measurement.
{"formula": "Co2Pd6Cu", "space_group": "Fmmm", "property": "magnetocrystalline anisotropy and orbital moments", "method": {"name": "r²SCAN with spin–orbit coupling, in the projected form, by second variation, summed by tetrahedra", "program": "dft", "known_error": "On 20 ferromagnetic metals in our tests, given their measured structures and orders, it had the measured easy direction for 16 and the anisotropy constant within a factor of two for 10, but another order can reverse its sign. r²SCAN has no unique form for spins that can tilt. On 60 random magnets with small cells, in the DFT code but with smearing, older PAW data and coarser k-meshes, the spin–orbit part in its multicollinear form, which we trust less, differed from the projected form's by a median of 21%, and had the other sign for 6. In the projected form, second variation came within 10% of self-consistent runs for 56 of the 58 of those that had both."}, "notes": ["The anisotropy field is 2K/M, the magnetic hardness is √(K/μ₀M²), and the bound on the energy product is for a coercivity as large as that field.", "The anisotropy is for 0 K, and includes the dipolar energy. We haven't tested the orbital moments against measurements.", "An element's sites are numbered as they come in the structure.", "The remaining notes are on the crystal's structure and ground state.", "r²SCAN puts the magnetic metals Cr, Fe and Co too low in energy beside many of their compounds, so one that has been made can seem unstable, most of all where that element is among its competing phases.", "r²SCAN can give a metal moments that are too large, or that the real one lacks, and can choose the wrong order."], "structure": {"cell": {"a": 3.877, "b": 11.151, "c": 11.578}, "sites": [["Co", "8i", 0, 0, 0.3344], ["Pd", "8h", 0, 0.3416, 0], ["Pd", "16m", 0, 0.1573, 0.1672], ["Cu", "4a", 0, 0, 0]], "relaxed_in": "r²SCAN", "starting_structure": "a calculated one from the Alexandria database"}, "values": {"anisotropy_constant_MJ_per_m3": 0.7, "anisotropy_energy_meV_per_magnetic_atom": 0.27, "easy_axis": "b", "hard_axis": "a", "direction_is_clear_of_the_k_point_error": true, "anisotropy_field_T": 3.2, "magnetic_hardness_parameter": 1.72, "bound_on_the_energy_product_kJ_per_m3": 59, "spin_magnetisation_T": 0.55, "orbital_moments_μB": {"spins along b": {"Co": 0.096, "Pd1": 0.021, "Pd2": 0.022, "Cu": 0.004}, "spins along c": {"Co": 0.085, "Pd1": 0.021, "Pd2": 0.016, "Cu": 0.006}}}, "ground_state": {"method": "r²SCAN", "program": "dft", "energy_above_hull_meV_per_atom": 5, "magnetic_order": "ferromagnetic"}, "notes_on_the_results": {"notes": ["Spin–orbit coupling is added to the collinear state by second variation. In r²SCAN the spin moments within atomic spheres are Co 2.28, Pd1 0.21, Pd2 0.24, Cu 0.09 μB.", "The easiest direction is b. Spins along c cost 0.273 meV per magnetic atom more, and along a, the hardest, 0.450. The barrier between the first two is K = 0.70 MJ/m³, to within about 0.06 from the k-points and how they are summed.", "In meV per magnetic atom, the energy along c less that along b is made of +0.245 from spin–orbit coupling in second variation with smearing, +0.043 from removing the smearing and −0.015 from the dipolar fields between the atoms (without a sample's shape). Half the change in each element's spin–orbit energy is Co +0.070, Pd +0.200, Cu −0.038. That splits what two elements cause together equally between them, and would add up to the first part if second order were exact.", "Orbital moments are means over a site's atoms, projected on orthogonalised (Löwdin) atomic orbitals, in second variation, and positive where parallel to the atom's spin.", "The dipolar part is summed over the spin density of the run without spin–orbit coupling. It leaves out each atom's field on itself, taking an atom to be all the points that lie nearest to it.", "In its projected form, r²SCAN sees the spin density only along the direction that is being tested, so a tilt of the spins away from that direction has no exchange field.", "The finest k-mesh has 3,000 points. The directions' energies are summed on it by tetrahedra, which have no smearing but converge more slowly with the k-mesh. The density, the spin and orbital moments and the elements' shares have a Gaussian smearing of 0.1 eV. The PAW data and the cutoff, of 561 eV, are the defaults of the DFT code."]}, "run_times": {"this_property": ["r²SCAN single point (9 atoms, 375 k-points, spin-polarised): 89 s on 4 vCPUs (Intel Xeon).", "NumPy and SciPy, dipolar sum over the spin density: 10 s on 4 vCPUs (Intel Xeon).", "r²SCAN single point with force-theorem magnetic anisotropy, continued from the converged state (9 atoms, 375 k-points, 3,000-point k-mesh for the non-self-consistent bands, spin-polarised): 10 min on 4 vCPUs (Intel Xeon).", "Together these used 46 vCPU-minutes."]}}